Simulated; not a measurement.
{"formula": "WO3", "space_group": "P-42_1m", "property": "point defect", "of": {"defect": "F on O's site", "site": ["O", "4e", 0.2437, 0.7437, 0.5093]}, "method": {"name": "DD-RSH-CAM supercell at one k-point, with the atoms held where r²SCAN left them after a search in PBEsol, and corrected for its size", "program": "VASP 6.6.1, with our DFT code for the band gap and the permittivities, and pydefect 0.10.1 for the correction", "known_error": "Seventeen donors' levels were 0.19 eV from measured ones on average, but the six deeper than 0.1 eV were 0.4 off and the worst 1.7."}, "notes": ["Charges from +1 to −1 were calculated, in a supercell of 64 atoms whose images lie 10.7 Å apart. There, at one mean-value k-point, away from Γ, VASP relaxed nine defect structures with PBEsol, and then, with r²SCAN, the best at each charge that the defect held. A relaxation stops, often at its first step in the second functional, once it is predicted to gain under 4 meV more in the first or 8 meV in the second, and that gain is counted. One that runs out of steps may have up to 50 meV left. The size correction (after Kumagai and Oba) uses a static permittivity of 11 to 32 by axis. Of two sites it is on the one that is lowest at a charge of +1, by 0.09 eV in PBEsol. Its other charges were started only there, and on another site its levels may differ.", "Only the nearest neighbours are listed, so longer bonds may be left out.", "A shallow level's depth isn't the hybrid's own, since the model takes its mass and permittivity from the study in r²SCAN.", "The remaining notes are on the crystal's structure and ground state.", "The gap in r²SCAN is typically 20 to 30% too narrow, by our tests."], "caution": "Some of these results are doubtful; see the notes after them.", "structure": {"cell": {"a": 7.563, "c": 3.901}, "sites": [["W", "4e", 0.2309, 0.7309, 0.0599], ["O", "4e", 0.2437, 0.7437, 0.5093], ["O", "8f", 0.0057, 0.2509, 0.005]], "relaxed_in": "r²SCAN", "starting_structure": "a calculated one from the Materials Project"}, "values": {"host_band_gap_eV": 3.39, "stable_charges": [1, 0], "further_charges_may_be_stable": true, "transition_levels": [{"charges": "+1/0", "above_valence_band_eV": 3.38, "below_conduction_band_eV": 0.01, "kind": "shallow donor"}]}, "ground_state": {"method": "r²SCAN", "program": "our DFT code", "energy_above_hull_meV_per_atom": 0, "magnetic_order": "none"}, "notes_on_the_results": {"notes": ["The perfect crystal gains by a distortion that a defect or a carrier set off in another calculation, so it is probably unstable at 0 K, and these numbers are for the undistorted form.", "VASP then ran DD-RSH-CAM on two of the defect's structures and on the perfect cell, with the atoms held. Those are the states that were stable in r²SCAN or might become so, and the hybrid hasn't tested any other charge. The valence-band top is the perfect cell's highest level, moved by r²SCAN's step from its k-point to the true top, and the gap of 3.4 eV is DD-RSH-CAM's by our DFT code. These values leave out spin–orbit coupling, which narrows the ground state's gap by 0.07 eV. DD-RSH-CAM's share of exact exchange falls from 100% at short range to 19% at long range, which is the inverse of the crystal's electronic permittivity, and is half way between at 0.4 Å. Where a band edge is made of d levels whose shell isn't full, DD-RSH-CAM's gap can be far too wide: by 1 to 3 eV in the monoxides from MnO to NiO (Liu et al., 2020, J. Phys.: Condens. Matter 32, 015502). In our tests it is 0.7 eV too wide in TiO₂, whose shell is empty, and in LiCoO₂, whose cobalt has no moment, it is 6.5 eV where HSE06 gives 4.2.", "As the Fermi level rises through the gap, the defect's charge goes from +1 to 0. (+1/0) is shallow: no deeper state of its electron was found, and a hydrogen-like model with a calculated band mass of 0.38 free-electron masses binds it by roughly 0.011 eV. No negative state was found to be stable in the gap.", "Counting from the valence-band top, the study from r²SCAN's energies, in HSE06's gap of 2.5 eV, has (+1/0) shallow, about 0.011 eV from the conduction-band bottom by a hydrogen-like model.", "At a charge of +1, it has 2 W at 2.05 to 2.18 Å, where O had 2 W at 1.76 to 2.15 Å.", "In DD-RSH-CAM some of the charge is in a band at a charge of 0, so that state is left out.", "At a charge of +1, DD-RSH-CAM leaves a force of 1.1 eV/Å, net of any in the perfect cell, on an atom, so that state might gain up to some tenths of an eV by relaxing.", "At a charge of −1 the extra electrons spread widely from each of the search's usual starting structures that settled in PBEsol, whose conduction band lies too low. So four distorted starting structures were relaxed again at a k-point where that band lies 0.44 eV higher. None gave a settled structure with those electrons localised in the gap. A DX centre isn't ruled out.", "These further numbers aren't settled. A state at a charge of 0 isn't counted, since some of the charge is in a band. If it is counted, then by DD-RSH-CAM's own states, at +1 and 0, (+1/0) lies 0.15 eV inside the conduction band. The energy of so spread an electron depends on the cell. At its one k-point, the perfect crystal's lowest empty level lies 0.29 eV above the conduction-band bottom, and the electron gains up to 0.36 eV by exchange with itself.", "Another form of this crystal is 4 meV per atom lower, so this one may be unstable to a distortion that this supercell can't hold."]}, "run_times": {"this_property": ["Our DFT code, r²SCAN DFPT permittivity and Born charges with their ground state (16 atoms, 72 k-points, further k-points of its own for the field's response): 33 s on 16 vCPUs (AMD EPYC).", "Our DFT code, RPA@r²SCAN dielectric matrix at one q-point with its ground state (16 atoms, 2 k-points, 931 empty bands, 150 eV screening cutoff): 13 s on 16 vCPUs (AMD EPYC).", "Our DFT code, DD-RSH-CAM single point (16 atoms, 54 k-points): 43 s on 16 vCPUs (AMD EPYC).", "Our DFT code, DD-RSH-CAM's screened stand-in single point with band energies (16 atoms, 54 k-points, bands at 1 k-point): 48 s on 16 vCPUs (AMD EPYC).", "Our DFT code, r²SCAN single point (16 atoms, 54 k-points): 10 s on 4 vCPUs (AMD EPYC).", "Our DFT code, HSE06 single point with band energies (16 atoms, 54 k-points, bands at 1 k-point): 31 s on 16 vCPUs (AMD EPYC).", "Our DFT code, r²SCAN single point with band energies (16 atoms, 108 k-points, bands at 4 k-points): 14 s on 4 vCPUs (AMD EPYC).", "Our DFT code, r²SCAN DFPT Γ-point phonons, permittivity and Born charges with their ground state (16 atoms, 72 k-points, further k-points of its own for the field's response): 56 s on 16 vCPUs (AMD EPYC).", "pydefect, finite-size charge corrections, 10 runs: 2 to 3 s each on 4 vCPUs (AMD EPYC), summing to 24 s.", "Its runs, timed or not, include those on the perfect crystal, and the semilocal search for the defect's structures."]}}